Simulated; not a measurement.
{"formula": "CsCuScS3", "space_group": "Cmcm", "property": "orbital make-up of the electronic states", "method": {"name": "r²SCAN, with Löwdin's projections of the states", "program": "our DFT code", "known_error": "In our tests on 61 crystals, our DFT code and VASP agreed within 0.05 eV on a centre and 1 point on a share nine times in ten, but another choice of orbitals often changes a share by 10 to 60% of itself, and typically moves a centre by 0.1 eV, or by 0.3 for an early metal's d and 0.7 for a metal's p."}, "notes": ["Our DFT code projects the states on free atoms' orbitals, made orthogonal by Löwdin's method, and our own script averages over energy, so counts and shares are approximate.", "A shell's centre is the mean energy of the middle 80% of its filled states, over all its element's atoms, and its marks are the means around their 10% and 90% points. Its count includes its share of the bonds, so a formally empty shell has one too.", "Energies are from the Fermi level, and states are counted down to −12 eV, or −17 for Cs 5p, Sc 3d and S 3p. A shell may have gaps between its marks, so its centre is a mean and needn't be a level. Weight in a distant band can pull a mark far out, and the centre too.", "Densities of states are of both spins, and are converged to about 5%, except beside narrow peaks and in dips. Those at the Fermi level are averaged over about 0.1 eV, so beside a steep edge they take in its tail.", "The empty d shell of Cs isn't projected on, though those of Ca, Sr and Ba are. So the other atoms' figures take in part of that weight, and can read up to about a fifth higher than they would beside one of those three.", "The rest of the states lies in shells that aren't named, such as most elements' outer s, or in no orbital, as between the atoms. Most metals' empty p shells aren't projected on, so their neighbours' counts and shares take in part of that weight.", "The d shell of Sc is wide enough to take in part of the neighbours' states, so its weight in the filled states and at the Fermi level can be too high.", "These states are calculated without spin–orbit coupling, which would split Cs 5p.", "The remaining notes are on the crystal's structure and ground state.", "r²SCAN can give a metal moments that are too large, or that the real one lacks, and can choose the wrong order."], "caution": "The crystal's structure or ground state is in some doubt; see the notes after the results.", "values": {"filled_shells": {"Cs 5p": {"electrons_per_atom": 6.0, "centre_eV": -8.09, "lower_mark_eV": -8.7, "upper_mark_eV": -7.6}, "Cu 3d": {"electrons_per_atom": 9.5, "centre_eV": -2.6, "lower_mark_eV": -4.0, "upper_mark_eV": -0.7}, "Sc 3d": {"electrons_per_atom": 1.7, "centre_eV": null, "lower_mark_eV": null, "upper_mark_eV": -0.9}, "S 3p": {"electrons_per_atom": 4.9, "centre_eV": -2.39, "lower_mark_eV": -4.3, "upper_mark_eV": -0.5}}, "states_at_the_fermi_level_per_eV_per_atom": 0.49, "mean_states_per_eV_per_atom_in_ranges_from_the_fermi_level": {"−1.5 to 0 eV": 0.82, "−0.3 to 0 eV": 0.64, "0 to 0.3 eV": 0.39, "0 to 1.5 eV": 0.11}, "shares_at_the_fermi_level_percent": {"S 3p": 63, "Cu 3d": 31, "Sc 3d": 3, "the rest": 3}, "states_at_the_fermi_level_per_eV_per_atom_of_its_element": {"Cu 3d": 0.9, "Sc 3d": 0.1, "S 3p": 0.62}}, "structure": {"cell": {"a": 3.809, "b": 15.226, "c": 10.112}, "sites": [["Cs", "4c", 0, 0.2611, 0.25], ["Cu", "4c", 0, 0.5419, 0.25], ["Sc", "4a", 0, 0, 0], ["S", "4c", 0, 0.9583, 0.25], ["S", "8f", 0, 0.3894, 0.5512]], "relaxed_in": "r²SCAN", "starting_structure": "a calculated one, made by putting other elements into a structure from the Materials Project or the Crystallography Open Database and relaxing it with the learned potential PET-OMat"}, "ground_state": {"method": "r²SCAN", "program": "our DFT code", "energy_above_hull_meV_per_atom": 22, "magnetic_order": "antiferromagnetic", "kind_of_order_is_decided_in_this_method": false}, "notes_on_the_results": {"notes": ["Part of Sc 3d lies far down, among the s bands, which pull its lower mark down to −9.3 eV, and can pull its centre too, which comes out at −2.77 eV, so neither is given as a value.", "Within 1.5 eV of the Fermi level the density of states, per eV and atom and averaged over about 0.1 eV, is highest (1.02) at −1.15 eV. Within 1.5 eV of the Fermi level it is lowest (0.000) at +1.45 eV.", "The remaining notes are on the crystal's structure and ground state.", "The magnetic order is undecided, since the lowest states are too close to rank with confidence."]}, "run_times": {"this_property": ["Our DFT code, r²SCAN single point with density of states (24 atoms, 108 k-points, 595-point k-mesh for the density of states, spin-polarised): 2.5 min on 16 vCPUs (Intel Xeon)."]}}